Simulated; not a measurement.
{"subject": "Diffusion of one Mo adatom on bare RuO₂(110)", "series": ["Adatoms on bare RuO₂(110), in which the adatom changes", "Mo adatoms on bare faces of compounds and semiconductors, in which the substrate changes"], "substrate": "The cell has Ru₃₆O₇₂ and one adatom, in 11.25 × 11.25 Å at 112°, and is 24.3 Å high. The slab was cut from the bulk crystal, with 3 trilayers. The lowest is held at the bulk's places. Its lattice constants are r²SCAN+rVV10's. This slab's lowest state is magnetic in r²SCAN+rVV10, and more weakly so in RPBE, which wasn't checked against a measurement. In rev-vdW-DF2 the slab's moments of over 0.3 μB are all parallel. The clean slab was relaxed in each semilocal method, also from one random shake, which found nothing lower by over 0.02 eV.", "method": {"rev-vdW-DF2": "Plane-wave PAW in the DFT code, with a cutoff of 510 eV (the middle of a smooth one), 3 × 3 k-points centred on Γ, Gaussian smearing of 0.15 eV extrapolated to zero, and a dipole correction. Spin is collinear, with a free moment. Each site and saddle is converged to 0.03 eV/Å on DFT's own forces, and each saddle's DFT curvature along its path is negative or nearly zero, unless a doubt says otherwise. Forces had an SCF tolerance of 1e-6 eV an atom, which is looser than the default. Each energy had the default, and the program's search for lower electronic states. In a magnetic slab that search keeps the order of the slab's moments.", "r²SCAN+rVV10": "Converged in the same way in the same cell, with a cutoff of 570 eV. rev-vdW-DF2's points didn't give its barriers, so it had a search of its own, from those paths.", "RPBE": "Converged in the same way in the same cell, with a cutoff of 510 eV. rev-vdW-DF2's points didn't give its barriers, so it had a search of its own, from those paths.", "search": "The learned potential PET-MAD-S v1.6.0 and then PET-OMAD-S v1.0.0, corrected to this case's 125 rev-vdW-DF2 points, proposed the structures. From 11 unlike places it found 3 sites and traced 12 paths between sites. Exchange with the surface's atoms isn't covered. Every energy here is DFT's, but which sites a saddle joins, and the stability of each point in other directions, rest on that corrected potential.", "left_out": "The energies have no zero-point or thermal part, and no spin–orbit coupling. The cell is neutral, and the surface has no defects but those named."}, "known_errors": ["Against 87 measured barriers on flat faces, mostly of metals, r²SCAN+rVV10's median error is 26% (0.08 eV), more often too high than too low, which misses our mark of 20%. Between cases that share an adatom or a substrate and differ by over 0.1 eV, it has the right order in 169 of 186 pairs, with a mean error of 47% of the mean difference. The measurements have errors too, and those of different laboratories sometimes differ severalfold. Only 9 of them aren't on metals (Ge(001), Si(001), TiO2(110), graphene), and there the median error is 31% (0.09 eV), or 26% in PBEsol.", "Against 26 measured adsorption energies of metal atoms, nearly all on metals, r²SCAN+rVV10's median error is 26% (0.53 eV; always guessing the measured median gives 15%), and it binds too strongly in 21. That misses our mark of 10%.", "A harder search from other starts, begun on another potential, was made for 19 random cases of this sort (4 slower ones, on the less symmetric faces above all, had not ended, and may do worse). It changed 1 of 18 barriers by over 0.03 eV (+0.12 eV), and 3 more had a value in only one of the searches. Rearranged structures are only met by chance, and it met one over 0.1 eV below the usual search's lowest in 4 of those cases. In one its lowest site was 0.1 eV (3%) lower.", "Thicker or wider slabs of this sort weren't tried with an adatom."], "meanings": "An adsorption energy is from the clean slab and the free atom, and is negative where the atom binds. A barrier for hopping is the highest saddle on the lowest route that was found from the adatom's lowest site to a copy of it, less that site's energy. A structure counts as rearranged, and not as a site, if an atom of the slab has left its place, or if the adatom lies over 2 Å below where it would touch the slab from above (by covalent radii).", "doubts": ["Some of these results are doubtful; see the notes after them."], "energies_eV": {"barrier for hopping, in the easiest direction": {"rev-vdW-DF2": 1.705, "r²SCAN+rVV10": 2.319}, "adsorption energy": {"rev-vdW-DF2": -6.469, "r²SCAN+rVV10": -6.307}, "adsorption energy in the rearranged structure": {"rev-vdW-DF2": -7.761}}, "not_found": ["RPBE has no barrier for hopping in the easiest direction, as its search ended with no route whose site and highest saddle it had both matched to converged ones.", "rev-vdW-DF2 has no barrier for hopping in any other direction, as the paths that were tried lead down into a rearranged structure.", "r²SCAN+rVV10 has no barrier for hopping in any other direction, as the paths that were tried lead down into a rearranged structure.", "The adsorption energy isn't given in RPBE. Near rev-vdW-DF2's site it converged to -6.21 eV, in a structure that its search didn't count as a site, and the lowest one that it did count has -4.49 eV."], "agreement_between_methods": ["The barrier for hopping spans 0.614 eV among these 2 methods, or 31% of their mean size.", "The adsorption energy spans 0.162 eV among these 2 methods, or 3% of their mean size.", "They agree on the sign of each energy that more than one of them gives."], "routes_in_rev-vdW-DF2": {"barrier for hopping, in the easiest direction": "The route runs along the [001] rows. On the corrected potential the route has 4 moves, of 0.1, 1.7, 1.7 and 0.1 Å, and advances by (-2.6, 1.7) Å. A move of under 0.3 Å is the surface's own rearrangement, such as a dimer's flip. At its highest saddle it is mostly the surface's atoms that move."}, "sites_and_saddles_in_rev-vdW-DF2": {"lowest site": {"nearest_neighbours_A": "2 O at 1.81, 1 O at 1.93, 1 Ru at 2.32", "height_over_the_clean_slab's_outermost_atom_A": 0.07, "most_displaced_atom_of_the_slab": "Ru, by 0.86 Å", "adatom's_Bader_charge_e": 1.83, "adatom's_Hirshfeld_moment_muB_along_the_top_layer's": 0.01, "change_in_the_work_function_eV": -0.13, "atoms_around_the_adatom_A": "Mo 0.00 0.00 0.00; O 1.70 -0.37 0.49; O -0.97 1.44 0.49; O -0.52 -0.77 -1.69; Ru 0.68 1.01 -1.98; Ru -2.55 -0.96 -1.36; Ru 0.06 -2.72 -1.36; O 2.00 -0.26 -2.52; O -0.98 1.76 -2.52; O 1.67 2.47 -1.33; Ru -2.09 2.51 -1.08; Ru 3.10 -1.01 -1.08; O -3.19 0.90 -1.23; O 2.02 -2.63 -1.23; O -1.90 -2.81 -1.20"}, "saddle of the hop in the easiest direction": {"energy_over_the_lowest_site_eV": 1.705, "nearest_neighbours_A": "1 O at 1.83, 1 O at 1.94, 1 O at 2.00, 1 Ru at 2.45, 1 Ru at 2.48, 1 Ru at 2.54", "height_over_the_clean_slab's_outermost_atom_A": 0.11, "most_displaced_atom_of_the_slab": "O, by 0.77 Å", "adatom's_Bader_charge_e": 1.58, "adatom's_Hirshfeld_moment_muB_along_the_top_layer's": 0.07, "change_in_the_work_function_eV": -0.31, "adatom's_rough_share_of_the_motion_along_the_path": 0.07, "atoms_around_the_adatom_A": "Mo 0.00 0.00 0.00; O -0.57 -1.65 0.54; O -0.94 1.36 -1.01; O 1.73 -0.46 -0.88; Ru 1.21 1.61 -1.40; Ru -2.07 -0.38 -1.30; Ru 0.58 -2.17 -1.19; O -0.70 -1.22 -2.53; O -3.33 0.50 -0.11; O 1.89 -3.01 -0.08; O 0.96 1.27 -3.29; O 0.48 3.38 -1.35; O 3.11 1.60 -1.30; Ru -1.48 3.25 -1.43; O -3.10 -1.95 -1.33; Ru 3.68 -0.27 -1.39; O -0.51 -3.71 -1.38; O -3.26 0.62 -2.54"}, "other site 1": {"energy_over_the_lowest_site_eV": 0.047, "nearest_neighbours_A": "2 O at 1.79, 1 O at 1.87, 1 Ru at 2.58", "height_over_the_clean_slab's_outermost_atom_A": -0.04, "most_displaced_atom_of_the_slab": "Ru, by 1.31 Å, with its neighbours 2 O at 1.91, 1 O at 1.99, 1 O at 2.13, 1 O at 2.15, 1 O at 2.49, 1 Mo at 2.58, 1 Ru at 2.58, 1 Ru at 2.59 Å", "adatom's_Bader_charge_e": 1.84, "adatom's_Hirshfeld_moment_muB_along_the_top_layer's": 0.01, "change_in_the_work_function_eV": -0.23, "atoms_around_the_adatom_A": "Mo 0.00 0.00 0.00; O 0.94 -1.48 0.36; O -1.73 0.32 0.36; O 0.54 0.81 -1.60; Ru -0.59 -0.86 -2.36; O -1.51 -2.22 -1.24; Ru 2.61 1.05 -1.26; Ru 0.01 2.81 -1.26; O 1.10 -1.77 -2.37; O -2.05 0.37 -2.37; Ru 2.22 -2.46 -1.00; Ru -3.11 1.16 -1.00; O 3.25 -0.81 -1.11; O -1.96 2.72 -1.11; O 1.97 2.91 -1.11"}, "other site 2": {"energy_over_the_lowest_site_eV": 1.421, "nearest_neighbours_A": "1 O at 1.91, 2 O at 1.93, 1 Ru at 2.42, 2 Ru at 2.52", "height_over_the_clean_slab's_outermost_atom_A": 0.07, "most_displaced_atom_of_the_slab": "O, by 0.43 Å", "adatom's_Bader_charge_e": 1.55, "adatom's_Hirshfeld_moment_muB_along_the_top_layer's": 0.28, "change_in_the_work_function_eV": -0.35, "atoms_around_the_adatom_A": "Mo 0.00 0.00 0.00; O -1.07 -1.57 0.20; O 1.65 -0.52 -0.85; O -1.10 1.34 -0.85; Ru 1.11 1.64 -1.39; Ru -2.18 -0.40 -1.19; Ru 0.44 -2.17 -1.19; O -0.83 -1.22 -2.49; O -3.49 0.44 -0.03; O 1.70 -3.08 -0.03; O 0.82 1.21 -3.25; O 0.37 3.38 -1.30; O 3.01 1.59 -1.30; Ru -1.58 3.22 -1.37; Ru 3.57 -0.28 -1.37; O -0.63 -3.73 -1.38; O -3.23 -1.97 -1.38"}, "rearranged structure": {"energy_over_the_lowest_site_eV": -1.292, "nearest_neighbours_A": "2 O at 1.83, 1 O at 1.86, 1 Ru at 2.24", "height_over_the_clean_slab's_outermost_atom_A": 0.2, "most_displaced_atom_of_the_slab": "O, by 1.69 Å, with its neighbours 1 Mo at 1.86 Å", "adatom's_Bader_charge_e": 2.03, "adatom's_Hirshfeld_moment_muB_along_the_top_layer's": 0.0, "change_in_the_work_function_eV": 0.12, "atoms_around_the_adatom_A": "Mo 0.00 0.00 0.00; O 0.99 -1.53 0.18; O -1.79 0.35 0.18; O 1.03 1.53 0.25; Ru 0.14 0.20 -2.22; O -1.48 -2.18 -1.19; Ru 0.26 2.74 -1.51; Ru 2.45 1.26 -1.51; O -1.73 0.48 -2.61; O 1.09 -1.43 -2.61; Ru -2.97 1.23 -1.24; Ru 2.25 -2.30 -1.24; O -1.76 2.78 -1.35; O 3.23 -0.61 -1.35; O 2.13 3.14 -1.42"}}, "in_the_other_searches": {"r²SCAN+rVV10": {"lowest site": {"nearest_neighbours_A": "2 O at 1.81, 1 O at 1.87, 1 Ru at 2.25", "size_of_the_adatom's_moment_muB": 0.09}, "saddle of the easiest hop": {"nearest_neighbours_A": "1 O at 1.85, 1 O at 1.93, 1 O at 2.35, 1 Ru at 2.39, 1 Ru at 2.44", "size_of_the_adatom's_moment_muB": 1.51}}, "RPBE": {"lowest site": {"nearest_neighbours_A": "1 O at 1.80, 1 O at 1.83, 1 Ru at 2.50", "size_of_the_adatom's_moment_muB": 1.93}}}, "clean_surface": {"work_function_eV": {"rev-vdW-DF2": 5.67, "r²SCAN+rVV10": 5.67, "RPBE": 5.34}, "top_layer's_d_band_centre_from_the_Fermi_level_eV": {"rev-vdW-DF2": {"Ru": -1.2}}, "largest_Hirshfeld_moment_of_an_atom_muB": {"rev-vdW-DF2": 0.47, "r²SCAN+rVV10": 1.47, "RPBE": 0.63}}, "free_atom": {"moment_muB": {"rev-vdW-DF2": 6.0, "r²SCAN+rVV10": 6.0, "RPBE": 6.0}}, "notes_on_the_results": {"doubts": ["In RPBE another search's lowest site relaxed into a rearranged structure, 2.45 eV under its own. So its barriers are those of a metastable adatom.", "rev-vdW-DF2 converged on a lower saddle than the one given, which the search's last paths don't include, so it may have missed a lower route.", "rev-vdW-DF2 converged on a lower minimum than the one given, which the search's last paths don't include, so it may have missed a lower site.", "The search met a structure in which the atom has gone beneath the surface, or displaced or reacted with its atoms, and which is 1.29 eV lower in rev-vdW-DF2, 0.75 eV lower in r²SCAN+rVV10 and 1.73 eV lower in RPBE. So any barriers are those of a metastable adatom, and the barrier to that structure, which wasn't calculated, may be lower.", "In rev-vdW-DF2 and r²SCAN+rVV10 a path between sites that is lower than the hop leads down into a rearranged structure, on the corrected potential. It wasn't counted as a hop, so the atom may well sink or react before it hops, and no rates are given.", "The methods give the adatom unlike spins at its lowest site, with 0.0 μB in rev-vdW-DF2, 0.1 μB in r²SCAN+rVV10 and 1.9 μB in RPBE."]}, "run_times": ["r²SCAN+rVV10 relaxation of a clean slab (108 atoms): 1,003 s on 16 vCPUs (AMD EPYC).", "rev-vdW-DF2 relaxation of a clean slab, 2 runs (108 atoms): 111 to 1,212 s each on 16 vCPUs (AMD EPYC).", "search for sites and paths on the learned potential PET-MAD-S v1.6.0 (109 atoms): 1,746 s on 8 vCPUs (AMD EPYC).", "rev-vdW-DF2 single points that steer the search in the DFT code, 10 runs (109 atoms): 319 to 2,275 s each on 16 vCPUs (AMD EPYC, Intel Xeon, Intel Xeon 6975P-C).", "search for sites and paths on the learned potential PET-OMAD-S v1.0.0, corrected to the DFT points so far, 9 runs (109 atoms): 5,086 to 9,064 s each on 16 vCPUs (AMD EPYC, Intel Xeon).", "search for sites and paths on the learned potential PET-OMAD-S v1.0.0, corrected to the DFT points so far, 13 runs (109 atoms): 4,660 to 10,709 s each on 8 vCPUs (AMD EPYC, Intel Xeon).", "rev-vdW-DF2 points that settle a minimum, and its search for lower states, in the DFT code, 7 runs (109 atoms): 721 to 2,601 s each on 16 vCPUs (AMD EPYC, Intel Xeon).", "rev-vdW-DF2 points that settle a saddle, and its search for lower states, in the DFT code, 10 runs (109 atoms): 789 to 10,276 s each on 16 vCPUs (AMD EPYC, Intel Xeon).", "rev-vdW-DF2 single point of a clean slab, with the search for lower states, in the DFT code (108 atoms): 572 s on 16 vCPUs (AMD EPYC).", "rev-vdW-DF2 states of a free atom in the DFT code (1 atoms): 24 s on 8 vCPUs (AMD EPYC).", "r²SCAN+rVV10 single point of a clean slab, with the search for lower states, in the DFT code (108 atoms): 760 s on 16 vCPUs (AMD EPYC).", "r²SCAN+rVV10 states of a free atom in the DFT code (1 atoms): 34 s on 8 vCPUs (AMD EPYC).", "r²SCAN+rVV10 points that settle a saddle, and its search for lower states, in the DFT code, 3 runs (109 atoms): 944 to 3,393 s each on 32 vCPUs (AMD EPYC, AMD EPYC 9755).", "r²SCAN+rVV10 points that settle a minimum, and its search for lower states, in the DFT code, 3 runs (109 atoms): 874 to 2,270 s each on 32 vCPUs (AMD EPYC, Intel Xeon 6975P-C).", "r²SCAN+rVV10 single points that steer the search in the DFT code, 8 runs (109 atoms): 554 to 1,543 s each on 16 vCPUs (AMD EPYC 9755, Intel Xeon 6975P-C).", "r²SCAN+rVV10 points that settle a minimum, and its search for lower states, in the DFT code, 2 runs (109 atoms): 1,556 to 3,149 s each on 16 vCPUs (AMD EPYC 9755, Intel Xeon 6975P-C).", "r²SCAN+rVV10 points that settle a saddle, and its search for lower states, in the DFT code, 4 runs (109 atoms): 1,286 to 6,150 s each on 16 vCPUs (Intel Xeon 6975P-C, Intel Xeon Platinum 8124M).", "RPBE relaxation of a clean slab, 2 runs (108 atoms): 69 to 677 s each on 16 vCPUs (AMD EPYC, Intel Xeon).", "RPBE single point of a clean slab, with the search for lower states, in the DFT code (108 atoms): 372 s on 16 vCPUs (AMD EPYC).", "RPBE states of a free atom in the DFT code (1 atoms): 12 s on 8 vCPUs (AMD EPYC).", "RPBE points that settle a saddle, and its search for lower states, in the DFT code, 9 runs (109 atoms): 970 to 13,538 s each on 16 vCPUs (AMD EPYC 9755, Intel Xeon 6975P-C, Intel Xeon Platinum 8375C).", "RPBE points that settle a minimum, and its search for lower states, in the DFT code, 9 runs (109 atoms): 1,362 to 3,183 s each on 16 vCPUs (AMD EPYC 9755, Intel Xeon 6975P-C, Intel Xeon Platinum 8488C).", "RPBE single points that steer the search in the DFT code, 10 runs (109 atoms): 624 to 2,154 s each on 16 vCPUs (AMD EPYC 9755, Intel Xeon 6975P-C, Intel Xeon Platinum 8488C).", "rev-vdW-DF2 points that settle a minimum, and its search for lower states, in the DFT code (109 atoms): 63 s on one H100.", "r²SCAN+rVV10 points that settle a minimum, and its search for lower states, in the DFT code (109 atoms): 122 s on one H100.", "RPBE points that settle a minimum, and its search for lower states, in the DFT code (109 atoms): 177 s on one H100."]}